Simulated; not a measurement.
{"formula": "WGe2", "space_group": "Pnma", "property": "Seebeck coefficient against doping and temperature", "of": {"carriers": "holes"}, "method": {"name": "Boltzmann equation at a constant relaxation time, on r²SCAN's bands with spin–orbit coupling", "program": "The DFT code and BoltzTraP2 26.3.1", "known_error": "In our tests on six undoped semimetals at 300 K, it had the wrong sign in four, and missed the measured coefficients by 9 to 177 μV/K. In later tests with the DFT code on ScAs and WSi₂, whose bands overlap by over 1 eV, it had the right signs, and missed their small coefficients by up to 7 μV/K. Our only test on a doped crystal whose bands overlap by over 0.1 eV in r²SCAN was Cu₃SbSe₄, which is really a semiconductor, and there it missed measured coefficients by up to 340 μV/K. Our checks add no k-points between the lines that a note describes, so a value can occasionally be off by several times what they show, above all where many bands cross near an edge, as in a supercell."}, "notes": ["Each mass is that of one parabolic band with as many holes and the same conductivity or Seebeck coefficient. Those are of the holes alone, and count the undoped crystal's own among them.", "The values without an axis are for grains of all orientations side by side.", "While one sign of carrier conducts, the coefficient depends on how the relaxation time changes with energy, and not on its length. The second set of values has scattering in proportion to the density of states, which in doped crystals missed measurements by more, nearly always falling short, and sometimes had the wrong sign. Among undoped semimetals it had the measured sign in CoSi, NbP, NbAs, TaAs and ScAs, but on r²SCAN's bands not in Fe₂VAl.", "Doping only moves the Fermi level in the static crystal's bands, which is crude at 10²¹ per cm³. Phonon drag and polarons are left out, and whether the crystal can be so doped or so heated isn't calculated."], "caution": "Some of these results are doubtful; see the notes after them.", "values": {"net_doping_per_cm3": [1e+18, 1e+19, 1e+20, 1e+21], "seebeck_coefficient_microvolt_per_K": {"300 K": [7, 8, 9, 16], "600 K": [9, 9, 12, 27], "900 K": [5, 5, 9, 30]}, "seebeck_coefficient_with_scattering_by_density_of_states_microvolt_per_K": {"300 K": [-13, -13, -9, 19], "600 K": [-16, -15, -11, 13], "900 K": [-23, -23, -20, 0]}, "seebeck_coefficient_by_axis_microvolt_per_K": {"a": {"300 K": [-23, -22, -20, 17], "600 K": [-35, -35, -31, 23], "900 K": [-42, -42, -37, 17]}, "b": {"300 K": [36, 36, 36, 23], "600 K": [57, 57, 57, 43], "900 K": [65, 65, 66, 58]}, "c": {"300 K": [-6, -6, -7, -5], "600 K": [-17, -17, -16, -13], "900 K": [-34, -34, -32, -25]}}, "conductivity_over_relaxation_time_1e18_per_ohm_m_s": {"300 K": [41, 41, 41, 51], "600 K": [43, 43, 43, 52], "900 K": [46, 46, 46, 53]}, "conductivity_over_relaxation_time_by_axis_1e18_per_ohm_m_s": {"a": {"300 K": [30, 30, 29, 29], "600 K": [34, 34, 33, 32], "900 K": [39, 39, 38, 36]}, "b": {"300 K": [52, 52, 55, 91], "600 K": [54, 54, 57, 89], "900 K": [57, 57, 60, 88]}, "c": {"300 K": [40, 40, 39, 34], "600 K": [40, 40, 39, 35], "900 K": [42, 42, 41, 36]}}, "undoped_seebeck_coefficient_microvolt_per_K": {"300 K": 7, "600 K": 9, "900 K": 5}, "undoped_seebeck_coefficient_with_scattering_by_density_of_states_microvolt_per_K": {"300 K": -13, "600 K": -16, "900 K": -23}, "undoped_seebeck_coefficient_by_axis_microvolt_per_K": {"a": {"300 K": -23, "600 K": -35, "900 K": -42}, "b": {"300 K": 36, "600 K": 57, "900 K": 65}, "c": {"300 K": -6, "600 K": -17, "900 K": -34}}, "undoped_conductivity_over_relaxation_time_1e18_per_ohm_m_s": {"300 K": 41, "600 K": 43, "900 K": 46}, "undoped_conductivity_over_relaxation_time_by_axis_1e18_per_ohm_m_s": {"a": {"300 K": 30, "600 K": 34, "900 K": 39}, "b": {"300 K": 52, "600 K": 54, "900 K": 57}, "c": {"300 K": 40, "600 K": 40, "900 K": 42}}, "undoped_carriers_of_each_sign_per_cm3": {"300 K": 3.8e+20, "600 K": 4.2e+20, "900 K": 5e+20}, "fermi_level_below_the_valence_band_top_eV": {"300 K": [0.22, 0.22, 0.24, 0.35], "600 K": [0.22, 0.22, 0.23, 0.35], "900 K": [0.21, 0.21, 0.22, 0.35]}, "conductivity_mass_in_electron_masses": {"300 K": [0.52, 0.52, 0.53, 0.65], "600 K": [0.56, 0.56, 0.57, 0.69], "900 K": [0.63, 0.63, 0.64, 0.77]}, "seebeck_mass_in_electron_masses": {"300 K": [1.1, 1.1, 1.1, 1.1], "600 K": [1.0, 1.0, 1.1, 1.0], "900 K": [1.0, 1.0, 1.0, 0.99]}, "highest_power_factor_over_relaxation_time_1e10_W_per_m_K2_s": {"300 K": 1.3, "600 K": 3.7, "900 K": 4.9}, "doping_at_that_power_factor_per_cm3": {"300 K": 1e+21, "600 K": 1e+21, "900 K": 1e+21}, "seebeck_coefficient_at_that_power_factor_microvolt_per_K": {"300 K": 16, "600 K": 27, "900 K": 30}, "overlap_of_these_bands_eV": 0.45}, "structure": {"cell": {"a": 6.377, "b": 3.466, "c": 8.539}, "sites": [["W", "4c", 0.2486, 0.25, 0.1706], ["Ge", "4c", 0.0645, 0.25, 0.8685], ["Ge", "4c", 0.1337, 0.25, 0.4598]], "relaxed_in": "r²SCAN", "starting_structure": "a calculated one from the Materials Project"}, "ground_state": {"method": "r²SCAN", "program": "dft", "energy_above_hull_meV_per_atom": 69, "magnetic_order": "none"}, "notes_on_the_results": {"notes": ["The undoped crystal's own electrons and holes change the coefficient by 10 μV/K or more up to 10²¹ per cm³ at 300 K, up to 10²¹ at 600 K and up to 10²¹ at 900 K, and the second set's often at heavier doping and lower temperature too. Those values hang on the overlap, and on giving electrons and holes the same relaxation time. HSE06 gives these bands no gap.", "The bands have an overlap of 0.45 eV, against an overlap of 0.52 eV without spin–orbit coupling. A narrow gap or an overlap can change much with the method, and these results with it.", "Within 0.3 eV of their top, the valence bands have maxima at a point near k = (0, 0, 0.42) (2 valleys). Here k is in the reciprocal axes of the conventional cell. Valleys with a barrier of under 15 meV between them count as one. Where two bands cross, the interpolation can make the crossing look like a valley.", "The sums count the calculated bands' states within 1.2 eV of the band edges, with BoltzTraP2's limit on the Fermi function's argument (fd._FD_XMAX) set to 60. For the second set, our script finds the mean squared velocity at each energy in bins of 0.005 meV, on up to eight randomly shifted k-meshes.", "BoltzTraP2 interpolated the bands from 1,677 k-points that symmetry leaves distinct, and misses further points near the edges by about 1 meV. The crystal's lattice planes lie up to 8.5 Å apart, so each k-point near a band edge was put on a line of 12 across the zone, at right angles to those planes. As a check, the sums were repeated with lines of half as many, and with a Fourier series that is smoother from one line to the next, and on a coarser mesh of the interpolated bands, each time with other random shifts. That changes the given tables of Seebeck coefficients and conductivities by 3% or less, with a coefficient's size taken as at least 86 μV/K and at most 500.", "If the real crystal has a gap, even HSE06 may leave it too narrow or closed, since the structure was relaxed without one, which can move the bonds that set it.", "The undoped values hang on the overlap, and the coefficient above all on the assumption that electrons and holes have the same relaxation time. At 300, 600 and 900 K the two sets disagree even in its sign, so the bands alone don't settle it.", "The highest power factor is sought among the dopings of 10¹⁷ to 10²¹ per cm³ that give the coefficient the carriers' own sign, and leave the Fermi level within 0.5 eV of the overlap. At 300, 600 and 900 K it is still rising at one of those limits. At 300, 600 and 900 K its coefficient is under 100 μV/K in size, so the carriers' own conduction of heat would leave a poor thermoelectric.", "The remaining notes are on the crystal's structure and ground state.", "Learned potentials relaxed some other structures of this formula and put them higher, and DFT didn't calculate them, so one may still be lower."]}, "run_times": {"this_property": ["r²SCAN+SOC single point with band energies, 11 runs (12 atoms, 270 k-points): from 31 s (bands at 46 k-points) to 2.3 min (bands at 207 k-points) on 16 vCPUs, summing to 13 min.", "BoltzTraP2, band interpolation and Boltzmann transport, 4 runs (12 atoms, 10 bands): from 32 s to 71 s (both of those: 1,677 irreducible k-points) on 4 vCPUs (AMD EPYC), summing to 3.7 min.", "BoltzTraP2, band interpolation and search for valleys (12 atoms, 10 bands, 650 irreducible k-points): 21 s on 4 vCPUs (AMD EPYC).", "Together these used 3.9 vCPU-hours."]}}